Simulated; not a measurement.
{"formula": "C12H34Cl6O14Tb2", "space_group": "P-1", "property": "refractive index and optical absorption", "method": {"name": "r²SCAN+rVV10 by independent particles, moved to HSE06's gap, without excitons, local fields, phonons or spin–orbit coupling", "program": "our DFT code", "known_error": "In our tests on three crystals of molecules or rare-gas atoms the refractive index was 6 to 9% too high, partly because their relaxed cells are denser than the measured ones."}, "notes": ["The 4f electrons of Tb are held in the core, so every transition from or to them is missing, and the real crystal can absorb light below these onsets.", "The onsets rest on HSE06's gap, which is too narrow in such crystals, and leave out excitons, which lower a real edge and so take back much of that error, or reverse it. In our two tests, that gap lay 0.3 and 0.4 eV above the measured edge of absorption.", "The remaining notes are on the crystal's structure and ground state.", "Tb is calculated as trivalent, with its 4f electrons held in the core, so their moment and levels are left out. Its PAW file is pslibrary's, regenerated with an added f projector that was set by agreement with VASP.", "Tb's filled 4f level can really lie above the anions' bands, and narrow the gap greatly.", "The gap in r²SCAN+rVV10 is usually too narrow, unless a real 4f level lies inside it."], "values": {"refractive_index_at_long_wavelengths": 1.64, "electronic_permittivity": 2.68, "refractive_index_at_589_nm": 1.65, "refractive_index_at_589_nm_by_polarisation": {"at 28° from c": 1.63, "at 55° from b": 1.66, "at 54° from a": 1.68}, "birefringence_at_long_wavelengths": 0.046, "birefringence_at_589_nm": 0.047, "abbe_number": 61, "onset_of_direct_absorption_at_1_per_μm_eV": 7.04, "onset_above_band_gap_eV": 0.1, "onset_of_direct_absorption_at_10_per_μm_eV": 7.35, "direct_absorption_at_589_nm_per_μm": 0, "efficiency_of_an_ideal_solar_cell_0.5_μm_thick_by_direct_absorption_percent": 0.0}, "structure": {"cell": {"a": 7.009, "b": 8.627, "c": 12.328, "alpha": 70.52, "beta": 77.24, "gamma": 66.94}, "sites": [["Tb", "2i", 0.129, 0.4096, 0.222], ["H", "2i", 0.0355, 0.9518, 0.3397], ["H", "2i", 0.0681, 0.6999, 0.3294], ["H", "2i", 0.0455, 0.0119, 0.1036], ["H", "2i", 0.0855, 0.7075, 0.8967], ["H", "2i", 0.138, 0.764, 0.5902], ["H", "2i", 0.1814, 0.3235, 0.5151], ["H", "2i", 0.2449, 0.1044, 0.0446], ["H", "2i", 0.2793, 0.0589, 0.4065], ["H", "2i", 0.2817, 0.5989, 0.4646], ["H", "2i", 0.3432, 0.4484, 0.6036], ["H", "2i", 0.3267, 0.9135, 0.7977], ["H", "2i", 0.3778, 0.8231, 0.1801], ["H", "2i", 0.376, 0.9981, 0.8984], ["H", "2i", 0.4761, 0.7063, 0.6702], ["H", "2i", 0.478, 0.5303, 0.7631], ["H", "2i", 0.4968, 0.3068, 0.0463], ["H", "2i", 0.5189, 0.877, 0.3185], ["C", "2i", 0.084, 0.4421, 0.542], ["C", "2i", 0.1455, 0.0674, 0.1231], ["C", "2i", 0.2175, 0.5381, 0.5497], ["C", "2i", 0.2771, 0.9311, 0.2167], ["C", "2i", 0.4179, 0.9909, 0.2598], ["C", "2i", 0.4484, 0.9227, 0.835], ["O", "2i", 0.0121, 0.6049, 0.3423], ["O", "2i", 0.0164, 0.2223, 0.1595], ["O", "2i", 0.0801, 0.67, 0.605], ["O", "2i", 0.1535, 0.8588, 0.3141], ["O", "2i", 0.2921, 0.1169, 0.3222], ["O", "2i", 0.4167, 0.2495, 0.1117], ["O", "2i", 0.4308, 0.4066, 0.2873], ["Cl", "2i", 0.2247, 0.6709, 0.0575], ["Cl", "2i", 0.2509, 0.4029, 0.8534], ["Cl", "2i", 0.2667, 0.9395, 0.5733]], "relaxed_in": "r²SCAN+rVV10", "starting_structure": "a measured one from the Crystallography Open Database"}, "ground_state": {"method": "r²SCAN+rVV10", "program": "our DFT code", "energy_above_hull_meV_per_atom": 134, "magnetic_order_without_4f_moments": "none"}, "notes_on_the_results": {"notes": ["Every transition is moved up by 1.06 eV, which makes the least direct gap 6.96 eV, as in HSE06. The band gap in HSE06 is 6.94 eV, and without phonons nothing is absorbed between the two.", "The transition across r²SCAN+rVV10's least direct gap, at Γ, is forbidden or nearly so: its Kane energy 2|p|²/m is under 0.01 eV. The first transition at that point whose mean Kane energy is 1 eV or more lies 0.43 eV higher.", "Some polarisation reaches 1 per μm at 7.01 eV, and at 7.21 eV all of them do, a spread of 0.19 eV. The first polarisation lies at 29° from a and the last nearly perpendicular to the ac plane, 64° apart.", "Up to 14 eV, the mean ε₂, smoothed by 0.1 eV, has a peak of 3.2 at 12.8 eV."]}, "run_times": {"this_property": ["Our DFT code, HSE06 single point with band energies (68 atoms, 12 k-points, bands at 7 k-points): 5.7 min on 32 vCPUs (AMD EPYC).", "Our DFT code, r²SCAN+rVV10 single point with independent-particle optics (68 atoms, 30 k-points, 294 bands, k·p interpolation between the k-points): 74 s on 16 vCPUs (AMD EPYC).", "Our DFT code, r²SCAN+rVV10 single point with independent-particle optics (68 atoms, 30 k-points, 1 k-point for the optics, 126 empty bands): 47 s on 16 vCPUs (Intel Xeon).", "Together these used 3.6 vCPU-hours."]}}